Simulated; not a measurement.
{"formula": "BaMnAsF", "space_group": "P4/nmm", "property": "surface energy and band edges", "of": {"face": "(1 1 2)", "termination": "BaAs, with Mn2F2 at 0.48 Å beneath it as cut"}, "method": {"name": "r²SCAN on a slab, with HSE06 for the band edges that are marked so", "program": "dft", "known_error": "Magnets with a gap are untested, and on ten faces of other crystals ionisation energies were on average 0.8 eV too low in r²SCAN and 0.4 eV off in HSE06, and up to 1.7 and 1.1 too low."}, "notes": ["The slab was started in the crystal's magnetic order, and no other was tried at the face.", "The band edges are the crystal's own, and leave out the face's states in the gap.", "The moments are sizes, for each element's outermost atoms, however deep those lie. Each is within a sphere whose radius is about 0.4 of its atom's shortest bond, so a change in that bond at the face changes the value by that alone.", "The cut breaks 5.8 Ba–As (3.52 Å), 5.8 Ba–F (2.63 Å) and 5.8 Mn–As (2.58 Å) bonds per nm², besides 2.9 Mn–Mn (3.02 Å) contacts, for the two new faces together.", "The slab's atoms weren't shaken in DFT, so any distortion that orders the orbitals at the face may have been missed. In our tests with a U on six faces whose ions have a choice of orbitals, shaking lowered two surface energies, by 12 and 23%.", "The slab is bare and stoichiometric. A learned potential (PET-OMat) chose its cut and starting positions, from which r²SCAN relaxed it, with its middle held. A reconstruction may have been missed.", "The remaining notes are on the crystal's structure and ground state.", "r²SCAN can choose the wrong magnetic order, or give one to a crystal that really has none."], "caution": "The crystal's structure or ground state is in some doubt; see the notes after the results.", "values": {"surface_energy_J_per_m2": 0.82, "ionisation_energy_eV": 3.57, "electron_affinity_eV": 2.27, "ionisation_energy_hse06_eV": 4.0, "electron_affinity_hse06_eV": 2.12, "gap_at_face_eV": 1.15, "empty_surface_states_below_conduction_bottom_eV": 0.15, "tensile_surface_stress_averaged_over_directions_N_per_m": 0.0, "outer_atoms_move_out_from_slab_middle_A": {"Ba": -0.15, "As": -0.11}, "moment_within_spheres_of_topmost_atoms_μB": {"Mn": 3.89}, "their_moment_within_spheres_in_the_crystal_μB": {"Mn": 4.02}}, "structure": {"origin_choice": 2, "cell": {"a": 4.266, "c": 9.606}, "sites": [["Ba", "2c", 0.25, 0.25, 0.3391], ["Mn", "2a", 0.75, 0.25, 0], ["As", "2c", 0.25, 0.25, 0.8492], ["F", "2b", 0.75, 0.25, 0.5]], "relaxed_in": "r²SCAN", "starting_structure": "a calculated one from the Open Quantum Materials Database", "slab": {"atoms": 48, "thickness_A": 15.3, "surface_cell": {"a": 6.03, "b": 11.34, "gamma": 90.0}}}, "ground_state": {"method": "r²SCAN", "program": "dft", "energy_above_hull_meV_per_atom": 0, "magnetic_order": "antiferromagnetic"}, "notes_on_the_results": {"notes": ["The remaining notes are on the crystal's structure and ground state.", "Without a U, the gap in r²SCAN of a compound with moments on an open d shell can be several times too narrow."]}, "run_times": {"this_property": ["The learned potential PET-OMat, first guess at the structure, which DFT may not use (8 atoms): 8 s on 4 vCPUs (Intel Xeon).", "The learned potential PET-OMat, screening and relaxations of candidate slabs, 5 runs (at most 96 atoms): from 21 s (1 face) to 1.9 min (13 faces) on 16 vCPUs, summing to 4.0 min.", "r²SCAN single point, 11 runs (spin-polarised): from 19 s (8 atoms, 1,183 k-points) to 5.2 min (24 atoms, 169 k-points, cell with vacuum) on 16 vCPUs (AMD EPYC), summing to 14 min.", "r²SCAN single point, 5 runs (spin-polarised): from 11 s (8 atoms, 90 k-points) to 31 s (16 atoms, 35 k-points) on 4 vCPUs (AMD EPYC), summing to 1.9 min.", "r²SCAN relaxation in a fixed cell, 6 runs (spin-polarised, cell with vacuum): from 43 s (24 atoms, 8 k-points, 5 steps) to 3.1 min (80 atoms, 4 k-points, 6 steps) on 16 vCPUs (AMD EPYC), summing to 8.9 min.", "r²SCAN single point with band energies, 3 runs (spin-polarised, cell with vacuum): from 2.1 min (40 atoms, 15 k-points, bands at 21 k-points) to 6.3 min (80 atoms, 5 k-points, bands at 15 k-points) on 16 vCPUs (AMD EPYC), summing to 11 min.", "r²SCAN single point with band energies (8 atoms, 75 k-points, bands at 1 k-point, spin-polarised): 15 s on 4 vCPUs (AMD EPYC).", "HSE06 single point with band energies (8 atoms, 75 k-points, bands at 1 k-point, spin-polarised): 37 s on 16 vCPUs (AMD EPYC).", "HSE06 single point, 3 runs (spin-polarised, cell with vacuum): from 23 min (24 atoms, 6 k-points) to 82 min (48 atoms, 3 k-points) on 16 vCPUs (AMD EPYC), summing to 2.6 h.", "Together these used 51 vCPU-hours.", "These runs were for 4 cuts of its faces together."]}}